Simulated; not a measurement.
{"formula": "Ba2FeNbO6", "space_group": "Fm-3m", "property": "relaxed structure and formation energy", "method": {"name": "r²SCAN+U (U = 2.5 eV on Fe)", "program": "dft", "known_error": "On oxides and halides with a U in our tests, it missed measured formation enthalpies by 0.03 eV per atom and volumes by 1% on average. Its competing phases and elements may have used any of our builds. Put on one zero, their energies agreed within 0.13 meV per atom in nine of ten, but about one magnetic run in fifty ended in another state."}, "notes": ["A learned potential took the relaxation's first steps, and DFT finished it. No distortion of lower symmetry was looked for, except any that an order of spins or orbitals brings, so the crystal may be unstable against one.", "The hull is built from a list of measured and predicted phases of these elements, in the same method. Most of those were relaxed by a learned potential and then loosely by DFT, which in a few left the potential's cell as it was.", "The energies of the metals with a U, and of O₂, F₂ and Cl₂, each have a shift that is fitted to measured formation enthalpies.", "The formation energy is relative to bcc Ba, Fe's fitted energy, bcc Nb and O₂'s fitted energy.", "The relaxed crystal is itself among the listed phases, one from the Materials Project.", "Its gap is called direct or indirect in the zone of the magnetic cell, which is twice as large as the crystal's primitive cell and folds its bands.", "In our tests on oxides, the gap in r²SCAN with a U missed measured ones by 0.5 eV on average, and was about as often too wide as too narrow.", "r²SCAN+U can choose the wrong magnetic order, or give one to a crystal that really has none."], "caution": "Some of these results are doubtful; see the notes after them.", "values": {"formation_energy_eV_per_atom": -2.931, "energy_above_hull_meV_per_atom": 0, "band_gap_eV": 2.46, "gap_is_direct": false, "least_direct_gap_eV": 2.48, "density_g_per_cm3": 6.44, "volume_Å3_per_atom": 13.38, "magnetic_order": "antiferromagnetic", "kind_of_order_is_decided_in_this_method": true, "net_moment_μB_per_formula_unit": 0.0, "dimensions_of_bonding": 3, "is_polar": false, "nearest_neighbours_Å": {"Nb–O": 2.0, "Fe–O": 2.06, "Ba–O": 2.87}, "neighbours": {"Ba": "12 O at 2.87 Å [BaO₁₂ cuboctahedron]", "Fe": "6 O at 2.06 Å [FeO₆ octahedron]", "Nb": "6 O at 2.00 Å [NbO₆ octahedron]", "O": "1 Nb at 2.00 Å, 1 Fe at 2.06 Å (Nb–O–Fe 180°) and 4 Ba at 2.87 Å"}, "shortest_distances_of_other_pairs_Å": {"Ba–Fe": 3.52, "Ba–Nb": 3.52}, "lowest_mixture_of_other_formulas": [{"formula": "Ba5Nb4O15", "space_group": "P-3m1", "share_of_atoms": 0.6, "formation_energy_eV_per_atom": -3.303, "structure_is_from": "the Materials Project"}, {"formula": "Ba2Fe2O5", "space_group": "P2_1/c", "share_of_atoms": 0.225, "formation_energy_eV_per_atom": -2.365, "structure_is_from": "the Materials Project"}, {"formula": "BaFe2O4", "space_group": "Cmc2_1", "share_of_atoms": 0.175, "formation_energy_eV_per_atom": -2.172, "structure_is_from": "the Materials Project"}], "energy_above_that_mixture_meV_per_atom": -37}, "structure": {"cell": {"a": 8.12}, "sites": [["Ba", "8c", 0.25, 0.25, 0.25], ["Fe", "4a", 0, 0, 0], ["Nb", "4b", 0.5, 0.5, 0.5], ["O", "24e", 0.2535, 0, 0]], "relaxed_in": "r²SCAN+U (U = 2.5 eV on Fe)", "before_relaxation": {"source": "a calculated one from the Alexandria database", "space_group": "Fm-3m", "cell": {"a": 8.217}, "sites": [["Ba", "8c", 0.25, 0.25, 0.25], ["Fe", "4a", 0, 0, 0], ["Nb", "4b", 0.5, 0.5, 0.5], ["O", "24e", 0.2526, 0, 0]]}}, "notes_on_the_results": {"notes": ["Through its 12 O, Ba shares faces with 6 Ba, 4 Fe and 4 Nb, and corners with 12 Ba. Through its 6 O, Fe shares faces with 8 Ba, and corners with 6 Nb. Through its 6 O, Nb shares faces with 8 Ba, and corners with 6 Fe.", "Another structure of this formula, one from the Materials Project in space group P-3m1, lies 22 meV per atom above the crystal.", "Not all of this formula's structures in our list were calculated, and another may lie nearer to the crystal in energy than the one that is 22 meV per atom higher.", "Occupations of the d shells' natural orbitals, out of 1 for each spin, with U = 2.5 eV on Fe: Fe, majority 1.00 × 3, 0.99 × 2 and minority 0.24 × 2, 0.10 × 3."]}, "run_times": {"relaxation_and_ground_state": ["The learned potential PET-OMat, first guess at the structure, which DFT may not use (10 atoms): 9 s on 4 vCPUs (AMD EPYC).", "r²SCAN+U single point, 7 runs (spin-polarised): from 6 s (10 atoms, 4×4×4 k-mesh) to 13 s (20 atoms, 32 k-points, light settings) on 4 vCPUs (AMD EPYC), summing to 61 s.", "r²SCAN+U single point (20 atoms, 256 k-points, spin-polarised): 14 s on 16 vCPUs (AMD EPYC).", "r²SCAN+U relaxation (10 atoms, 4×4×4 k-mesh, spin-polarised, 5 steps): 17 s on 4 vCPUs (AMD EPYC).", "r²SCAN+U single point (10 atoms, 4×4×4 k-mesh, light settings): 4 s on 4 vCPUs (AMD EPYC).", "r²SCAN+U single point with band energies, 2 runs (20 atoms, 256 k-points, spin-polarised): 14 s (bands at 6 k-points) and 20 s (bands at 39 k-points) on 16 vCPUs (AMD EPYC).", "Together these used 19 vCPU-minutes."]}}